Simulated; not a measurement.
{"formula": "Na6PuO6", "space_group": "R-3", "property": "relaxed structure and formation energy", "method": {"name": "r²SCAN+U (U = 1 eV on Pu)", "program": "dft", "known_error": "On 18 oxides and halides of Np and Pu in our tests, each left out of the fit of its elements' energies, it missed measured formation enthalpies by 0.04 eV per atom on average, but, partly against estimated enthalpies, it put some halides 0.05 to 0.27 too low."}, "notes": ["A learned potential took the relaxation's first steps, and DFT finished it. No distortion of lower symmetry was looked for, except any that an order of spins or orbitals brings, so the crystal may be unstable against one.", "The values with spin–orbit coupling rest on a further run, with no atom moved and the spins started along c. All the others leave it out.", "The hull is built from a list of measured and predicted phases of these elements, in the same method. Most of those were relaxed by a learned potential and then loosely by DFT, which in a few left the potential's cell as it was.", "The energies of the metals with a U, and of O₂, F₂ and Cl₂, each have a shift that is fitted to measured formation enthalpies.", "The density takes Pu's mass number as 244.", "The formation energy is relative to bcc Na, Pu's fitted energy and O₂'s fitted energy.", "Our list of phases has no other structure of this formula, so none was compared.", "The moments on plutonium are the spins alone, without the orbital moment, which opposes the spin and is usually as large or larger. The real moments on plutonium, and their order, may be quite different, or they may vanish.", "Plutonium has no stable isotope, so this crystal is radioactive.", "The formation energy isn't corrected for spin–orbit coupling.", "In our tests on NpO₂ and PuO₂, the gap in r²SCAN+U was 0.9 to 1.4 eV too narrow (against the measured gaps in McCleskey et al., J. Appl. Phys. 113, 013515, 2013).", "r²SCAN+U can choose the wrong magnetic order, or give one to a crystal that really has none."], "caution": "Some of these results are doubtful; see the notes after them.", "structure": {"cell": {"a": 9.028, "c": 7.625}, "sites": [["Na", "18f", 0.0441, 0.261, 0.6695], ["Pu", "3a", 0, 0, 0], ["O", "18f", 0.0474, 0.207, 0.161]], "relaxed_in": "r²SCAN+U (U = 1 eV on Pu)", "before_relaxation": {"source": "a guess, made by putting other elements into another crystal's structure, and relaxing or resizing it with learned potentials", "space_group": "R-3", "cell": {"a": 8.925, "c": 7.695}, "sites": [["Na", "18f", 0.0422, 0.2594, 0.6694], ["Pu", "3a", 0, 0, 0], ["O", "18f", 0.0477, 0.2081, 0.1582]]}}, "values": {"formation_energy_eV_per_atom": -2.069, "energy_above_hull_meV_per_atom": 8, "band_gap_eV": 1.42, "gap_is_direct": false, "least_direct_gap_eV": 1.45, "density_g_per_cm3": 4.42, "volume_Å3_per_atom": 13.8, "magnetic_order": "ferromagnetic", "kind_of_order_is_decided_in_this_method": false, "net_moment_μB_per_formula_unit": 2.0, "band_gap_with_spin_orbit_eV": 1.87, "dimensions_of_bonding": 3, "is_polar": false, "nearest_neighbours_Å": {"Pu–O": 2.09, "Na–O": 2.29}, "neighbours": {"Na": "5 O at 2.29 to 2.48 Å [distorted NaO₅ square pyramid]", "Pu": "6 O at 2.09 Å [PuO₆ octahedron]", "O": "1 Pu at 2.09 Å and 5 Na at 2.29 to 2.48 Å"}, "shortest_distances_of_other_pairs_Å": {"Na–Na": 3.0, "Na–Pu": 3.27}, "lowest_mixture_of_other_formulas": [{"formula": "Na5PuO6", "space_group": "C2/m", "share_of_atoms": 0.462, "formation_energy_eV_per_atom": -2.155, "structure_is_by_analogy": true}, {"formula": "Na5PuO5", "space_group": "C2/m", "share_of_atoms": 0.423, "formation_energy_eV_per_atom": -2.175, "structure_is_from": "OQMD"}, {"formula": "Na2O", "space_group": "Fm-3m", "share_of_atoms": 0.115, "formation_energy_eV_per_atom": -1.406, "structure_is_from": "the Materials Project"}], "energy_above_that_mixture_meV_per_atom": 8}, "notes_on_the_results": {"notes": ["Another state ties with parallel spins, which are shown by convention.", "The lowest orders that were compared lie within 1 meV per magnetic atom of each other, so in this method the crystal would order only below about 10 K, if at all, unless other pairs of spins couple more strongly.", "Through its 5 O, Na shares edges with 6 Na and 2 Pu, and corners with 8 Na (Na–O–Na 88 to 169°) and 1 Pu. Through its 6 O, Pu shares edges with 12 Na, and corners with 6 Na.", "The relaxed crystal is itself among the listed phases, one built by analogy with a form of Li₆UO₆.", "The magnetic order is undecided, since the lowest states are too close to rank with confidence.", "The gap depends on the order: in r²SCAN+U and on the same k-points, another state, with opposed spins and no net moment, has a gap that is 0.07 eV wider.", "Occupations of the f shells' natural orbitals, out of 1 for each spin, with U = 1 eV on Pu: Pu, majority 0.99 × 2, 0.49 × 2, 0.34, 0.19 × 2 and minority 0.26, 0.25 × 2, 0.14 × 2, 0.09, 0.00. These 5f orbitals are found without spin–orbit coupling, which would mix them, so the real states are combinations of them.", "The electrons with a U may settle in several states, and this is the lowest that a search found in this cell.", "The band gap is indirect, from the zone-boundary point k = (0, 1, 0.5) to Γ. Both edges of the gap belong to the majority spin. The least direct gap within one spin lies at Γ. Here k is in the reciprocal axes of the conventional cell.", "In a run with spin–orbit coupling, the spin density nearly cancels within each atom and over the cell, but it doesn't vanish. The magnetic orders were compared without the coupling, which can change which is lowest.", "A run with spin–orbit coupling can settle in several states, so it was started both afresh and from the saved density of a run without the coupling. A further start, from very small moments on Pu, ended 51 meV per Pu atom below the lower of those, which had a gap of 1.13 eV. So that further start gives the values with the coupling. In the state that is given, Pu's spin density nearly cancels within the atom, so its moment may exist only without the coupling. These starts can't rule out a still lower state. Each run that read the density was on the DFT code, and its time includes a repeat of the run that saved it."]}, "run_times": {"relaxation_and_ground_state": ["The learned potential PET-OMat, first guess at the structure, which DFT may not use (13 atoms): 12 s on 4 vCPUs (AMD EPYC).", "r²SCAN+U single point, 7 runs: from 11 s (13 atoms, 4×4×4 k-mesh, light settings) to 37 s (26 atoms, 32 k-points, spin-polarised, light settings) on 4 vCPUs (Intel Xeon), summing to 2.7 min.", "r²SCAN+U single point, 8 runs (spin-polarised): from 12 s (13 atoms, 208 k-points) to 2.1 min (26 atoms, 128 k-points) on 16 vCPUs (Intel Xeon), summing to 5.2 min.", "r²SCAN+U search for the lowest filling of the orbitals, 2 runs (13 atoms, 3×3×3 k-mesh, spin-polarised, light settings): 17 s to 2.5 min each on 4 vCPUs (Intel Xeon).", "r²SCAN+U relaxation (13 atoms, 54 k-points, spin-polarised, 7 steps): 46 s on 16 vCPUs (Intel Xeon).", "r²SCAN+U single point with band energies, 2 runs (13 atoms, 256 k-points, spin-polarised): 10 s (bands at 54 k-points) and 29 s (bands at 85 k-points) on 16 vCPUs.", "r²SCAN+U single point with band energies (13 atoms, 54 k-points, bands at 13 k-points, spin-polarised): 33 s on 4 vCPUs (Intel Xeon).", "r²SCAN+U+SOC single point with band energies, 2 runs (13 atoms, 54 k-points): 41 s (bands at 13 k-points) and 1.9 min (with a search for the band edges over many further k-points) on 16 vCPUs (Intel Xeon).", "r²SCAN+U+SOC single point with band energies, 3 runs (13 atoms, 54 k-points): from 3.8 min (bands at 13 k-points) to 15 min (with a search for the band edges over many further k-points) on 4 vCPUs (Intel Xeon), summing to 23 min.", "Together these used 4.4 vCPU-hours."]}}